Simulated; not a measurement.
{"formula": "LiHSO4", "space_group": "P2_1/c", "property": "refractive index and optical absorption", "method": {"name": "r²SCAN+rVV10 by independent particles, moved to HSE06's gap, without excitons, local fields, phonons or spin–orbit coupling", "program": "dft", "known_error": "In our tests on 54 crystals with direct gaps over 1.2 eV, it missed the refractive index measured below the gap by 3% on average, while Abbe numbers were about a quarter too high, and absorption near the edge was often only half the measured."}, "notes": ["Local fields would lower the index and the absorption most for light polarised perpendicular to its layers. In our tests on four layered semiconductors, that index less the one within the layers was 0.2 to 0.6 too high, so a large birefringence may be half the real one, and a small one many times too small or of the wrong sign.", "The onsets share the error of HSE06's gap. In our tests on 19 crystals other than halides to which it gave over 6 eV, HSE06 missed the measured gap, mostly an edge of absorption, by 0.65 eV on average, and was usually too narrow.", "The remaining notes are on the crystal's structure and ground state.", "The gap in r²SCAN+rVV10 is typically 20 to 30% too narrow, by our tests."], "structure": {"cell": {"a": 4.928, "b": 7.199, "c": 8.563, "beta": 92.77}, "sites": [["Li", "4e", 0.0128, 0.1978, 0.0047], ["H", "4e", 0.3427, 0.6166, 0.2684], ["S", "4e", 0.2901, 0.5164, 0.7887], ["O", "4e", 0.1793, 0.5083, 0.6265], ["O", "4e", 0.1936, 0.1336, 0.3825], ["O", "4e", 0.2506, 0.7001, 0.8582], ["O", "4e", 0.3955, 0.0024, 0.7165]], "relaxed_in": "r²SCAN+rVV10", "starting_structure": "a calculated one from the Materials Project"}, "values": {"refractive_index_at_long_wavelengths": 1.53, "electronic_permittivity": 2.34, "refractive_index_at_589_nm": 1.54, "refractive_index_at_589_nm_by_polarisation": {"at 14° from a": 1.51, "at 11° from c": 1.54, "along b": 1.57}, "birefringence_at_long_wavelengths": 0.053, "birefringence_at_589_nm": 0.054, "abbe_number": 90, "onset_of_direct_absorption_at_1_per_μm_eV": 9.14, "onset_above_band_gap_eV": 0.89, "onset_of_direct_absorption_at_10_per_μm_eV": 10.22, "direct_absorption_at_589_nm_per_μm": 0, "efficiency_of_an_ideal_solar_cell_0.5_μm_thick_by_direct_absorption_percent": 0.0}, "ground_state": {"method": "r²SCAN+rVV10", "program": "dft", "energy_above_hull_meV_per_atom": 0, "magnetic_order": "none"}, "notes_on_the_results": {"notes": ["Every transition is moved up by 1.33 eV, which makes the least direct gap 8.25 eV, as in HSE06. That is also its band gap.", "The transition across r²SCAN+rVV10's least direct gap, at Γ, is forbidden or nearly so: its Kane energy 2|p|²/m is under 0.01 eV. The first transition at that point whose mean Kane energy is 1 eV or more lies 1.53 eV higher.", "Direct absorption that is under 1 per μm, but can still matter in a thick piece, begins at the least direct gap of 8.25 eV.", "Some polarisation reaches 1 per μm at 9.01 eV, and at 9.26 eV all of them do, a spread of 0.25 eV.", "Up to 15 eV, the mean ε₂, smoothed, has a peak of 4.0 at 11.6 eV."]}, "run_times": {"this_property": ["HSE06 single point with band energies (28 atoms, 24 k-points, bands at 2 k-points): 43 s on 16 vCPUs (AMD EPYC).", "r²SCAN+rVV10 single point with independent-particle optics, 2 runs (28 atoms, 60 k-points): 18 s (1 k-point for the optics, 55 empty bands) and 1.8 min (81 empty bands) on 16 vCPUs.", "Together these used 45 vCPU-minutes."]}}